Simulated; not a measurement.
{"formula": "Cr(SO4)F", "space_group": "P-1", "property": "relaxed structure and formation energy", "method": {"name": "r²SCAN+U (U = 1 eV on Cr)", "program": "dft", "known_error": "On oxides and halides with a U in our tests, it missed measured formation enthalpies by 0.03 eV per atom and volumes by 1% on average. Its competing phases and elements may have used any of our builds. Put on one zero, their energies agreed within 0.13 meV per atom in nine of ten, but about one magnetic run in fifty ended in another state."}, "notes": ["DFT took every step of the relaxation. No distortion of lower symmetry was looked for, except any that an order of spins or orbitals brings, so the crystal may be unstable against one.", "The hull is built from a list of measured and predicted phases of these elements, in the same method. Most of those were relaxed by a learned potential and then loosely by DFT, which in a few left the potential's cell as it was.", "The energies of the metals with a U, and of O₂, F₂ and Cl₂, each have a shift that is fitted to measured formation enthalpies.", "In our tests on fluorides of Cr and Co, the method favoured the metal's higher valence by about 0.2 eV per metal atom, which bears on the energy above the hull.", "A label such as Cr1 counts that element's sites, in the structure's order.", "Our list of phases has no other structure of this formula, so none was compared.", "Its gap is called direct or indirect in the zone of the magnetic cell, which is twice as large as the crystal's primitive cell and folds its bands.", "In our tests on oxides, the gap in r²SCAN with a U missed measured ones by 0.5 eV on average, and was about as often too wide as too narrow.", "r²SCAN+U can choose the wrong magnetic order, or give one to a crystal that really has none."], "structure": {"cell": {"a": 5.146, "b": 5.081, "c": 7.279, "alpha": 67.93, "beta": 68.33, "gamma": 83.43}, "sites": [["Cr", "1a", 0, 0, 0], ["Cr", "1g", 0, 0.5, 0.5], ["S", "2i", 0.3577, 0.0674, 0.2627], ["O", "2i", 0.2383, 0.1972, 0.4252], ["O", "2i", 0.2131, 0.1684, 0.1079], ["O", "2i", 0.3445, 0.8452, 0.8451], ["O", "2i", 0.3344, 0.7544, 0.3667], ["F", "2i", 0.0598, 0.3523, 0.7643]], "relaxed_in": "r²SCAN+U (U = 1 eV on Cr)", "before_relaxation": {"source": "a calculated one from the Open Quantum Materials Database", "space_group": "P-1", "cell": {"a": 4.994, "b": 5.014, "c": 7.134, "alpha": 69.91, "beta": 70.25, "gamma": 89.08}, "sites": [["Cr", "1a", 0, 0, 0], ["Cr", "1g", 0, 0.5, 0.5], ["S", "2i", 0.3893, 0.0906, 0.2562], ["O", "2i", 0.2562, 0.2289, 0.4105], ["O", "2i", 0.2784, 0.1793, 0.0777], ["O", "2i", 0.299, 0.8216, 0.8309], ["O", "2i", 0.3433, 0.7771, 0.3694], ["F", "2i", 0.0727, 0.3603, 0.7642]]}}, "values": {"formation_energy_eV_per_atom": -2.041, "energy_above_hull_meV_per_atom": 0, "band_gap_eV": 3.22, "gap_is_direct": false, "least_direct_gap_eV": 3.25, "density_g_per_cm3": 3.39, "volume_Å3_per_atom": 11.7, "magnetic_order": "antiferromagnetic", "kind_of_order_is_decided_in_this_method": true, "net_moment_μB_per_formula_unit": 0.0, "dimensions_of_bonding": 3, "is_polar": false, "nearest_neighbours_Å": {"S–O": 1.47, "Cr–F": 1.91}, "neighbours": {"Cr1 and Cr2": "2 F at 1.91 to 1.92 Å and 4 O at 1.97 to 1.98 Å [CrF₂O₄ octahedron]", "S": "4 O (2 at 1.47 and 2 at 1.48 Å)", "O1, O2, O3 and O4": "1 S at 1.47 to 1.48 Å and 1 Cr at 1.97 to 1.98 Å (S–O–Cr 129 to 145°)", "F": "2 Cr at 1.91 and 1.92 Å (138° apart)"}, "shortest_distances_of_other_pairs_Å": {"Cr–Cr": 3.57}, "lowest_mixture_of_other_formulas": [{"formula": "Cr2(SO4)3", "space_group": "R-3", "share_of_atoms": 0.809, "formation_energy_eV_per_atom": -1.794}, {"formula": "CrF3", "space_group": "R-3c", "share_of_atoms": 0.191, "formation_energy_eV_per_atom": -3.044, "structure_is_from": "the Materials Project"}], "energy_above_that_mixture_meV_per_atom": -9}, "notes_on_the_results": {"notes": ["Through its 4 O and 2 F, each Cr shares corners with 2 Cr (Cr–F–Cr 138°) and 4 S. Through its 4 O, S shares corners with 4 Cr.", "The formation energy is relative to Cr's fitted energy, orthorhombic S₈, O₂'s fitted energy and F₂'s fitted energy.", "Occupations of the d shells' natural orbitals, out of 1 for each spin, with U = 1 eV on Cr: Cr1, majority 0.97 × 3, 0.27, 0.24 and minority 0.22, 0.20, 0.09, 0.08, 0.07; Cr2, majority 0.98, 0.97 × 2, 0.27, 0.24 and minority 0.22, 0.20, 0.09, 0.08 × 2."]}, "run_times": {"relaxation_and_ground_state": ["The learned potential PET-OMat, first guess at the structure, which DFT may not use (14 atoms): 10 s on 4 vCPUs (Intel Xeon).", "r²SCAN+U single point, 38 runs (spin-polarised): from 5 s (14 atoms, 72 k-points, light settings) to 29 s (28 atoms, 140 k-points) on 16 vCPUs (AMD EPYC), summing to 6.5 min.", "r²SCAN+U single point, 2 runs (14 atoms, 72 k-points, light settings): 9 to 10 s each on 4 vCPUs (AMD EPYC).", "r²SCAN+U relaxation, 9 runs (spin-polarised): from 7 s (14 atoms, 45 k-points, 2 steps) to 33 s (28 atoms, 140 k-points, 2 steps) on 16 vCPUs (AMD EPYC), summing to 3.0 min.", "r²SCAN+U single point with band energies, 2 runs (28 atoms, 140 k-points, spin-polarised): 36 s (bands at 36 k-points) and 52 s (bands at 129 k-points) on 16 vCPUs (AMD EPYC).", "Together these used 3.0 vCPU-hours."]}}